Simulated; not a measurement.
{"series": "The resistivity of foreign atoms between the sites of Al8Mo3", "what_changes": "the foreign element", "about": "These values are gathered from the members' own records, and the series may have further members that aren't given here. A pair of members is compared in the methods that have both. The methods disagree on it if two put it in opposite orders, each by more than any stated margin, and it's otherwise too close to tell if one is within that margin. Signs are counted likewise. A percentage is null where the mean size is within the margin. Agreement between methods doesn't show that they're right.", "quantities": [{"quantity": "the added resistivity in the dilute limit, in µΩ·cm per at.%, as a mean over directions", "methods_and_checks": ["The cold residual resistivity of a lone relaxed defect, by plane-wave PAW DFT, with no spin–orbit coupling. This method passed its lab check on elemental metals. The main method differed from the measured residual resistivities of 67 solutes and vacancies, in 12 elemental metals, by 30% on average, where our limit for passing is 35%. The 6 vacancies were off by a factor of 1.6 on average (5 too high), and the 12 solutes in cobalt by a factor of 1.6 on average (11 too low). The worst was a magnetic solute, too low by a factor of 4.9 in r²SCAN, but within a quarter in three other functionals. The main method differed from 6 less certain values, among them Ru's only two, by a factor of 2.3 on average. We found no measurement for Rh, Ir or a compound."], "members": [{"member": "C", "note": "Its final runs have a smearing of 0.03 eV, in place of our usual 0.1, unless this note says otherwise. Defects add very much in this crystal, as they do in semimetals. The value is only the slope at vanishing concentration, with the pure, cold crystal's Fermi level. A whole at.% would shift and blur the bands, and may add far less, as it may at room temperature. The small cell's value is 56% lower, so the large one's may not have converged. In r²SCAN, RPBE and LAK the program warns that the defect's disturbance fills the supercell.", "r²SCAN": 6200.0, "PBEsol": 3280.0, "RPBE": 4960.0, "LAK": 10300.0}, {"member": "N", "note": "Defects add very much in this crystal, as they do in semimetals. The value is only the slope at vanishing concentration, with the pure, cold crystal's Fermi level. A whole at.% would shift and blur the bands, and may add far less, as it may at room temperature. The small cell's value is 42% lower, so the large one's may not have converged. In r²SCAN, PBEsol, RPBE and LAK the program warns that the defect's disturbance fills the supercell.", "r²SCAN": 6180.0, "PBEsol": 6110.0, "RPBE": 6580.0, "LAK": 6750.0}, {"member": "O", "note": "Defects add very much in this crystal, as they do in semimetals. The value is only the slope at vanishing concentration, with the pure, cold crystal's Fermi level. A whole at.% would shift and blur the bands, and may add far less, as it may at room temperature. The small cell's value is 54% lower, so the large one's may not have converged. Its r²SCAN energy of formation is about 0.3 eV lower than in the small cell, and so may not have converged. In r²SCAN, PBEsol, RPBE and LAK the program warns that the defect's disturbance fills the supercell.", "r²SCAN": 11800.0, "PBEsol": 12300.0, "RPBE": 12700.0, "LAK": 13500.0}, {"member": "Cl", "note": "Defects add very much in this crystal, as they do in semimetals. The value is only the slope at vanishing concentration, with the pure, cold crystal's Fermi level. A whole at.% would shift and blur the bands, and may add far less, as it may at room temperature. The small cell's value is 68% lower, so the large one's may not have converged. Its r²SCAN energy of formation is about 0.4 eV lower than in the small cell, and so may not have converged. In r²SCAN, PBEsol, RPBE and LAK the program warns that the defect's disturbance fills the supercell.", "r²SCAN": 14700.0, "PBEsol": 14000.0, "RPBE": 14600.0, "LAK": 16600.0}], "agreement": {"margin": 0.1, "all methods": {"on_each_member's_sign": {"agree": 4, "disagree": 0}, "on_each_pair's_order": {"agree": 5, "disagree": 1}}, "PBEsol against r²SCAN": {"on_each_member's_sign": {"agree": 4, "disagree": 0}, "on_each_pair's_order": {"agree": 5, "disagree": 1}, "mean_difference": -798.0, "mean_absolute_difference_as_percent_of_the_mean_size": 10.8, "mean_absolute_difference_in_changes_between_members_as_percent_of_their_mean_size": 34.9}, "RPBE against r²SCAN": {"on_each_member's_sign": {"agree": 4, "disagree": 0}, "on_each_pair's_order": {"agree": 5, "disagree": 1}, "mean_difference": -10.0, "mean_absolute_difference_as_percent_of_the_mean_size": 6.8, "mean_absolute_difference_in_changes_between_members_as_percent_of_their_mean_size": 22.2}, "LAK against r²SCAN": {"on_each_member's_sign": {"agree": 4, "disagree": 0}, "on_each_pair's_order": {"agree": 6, "disagree": 0}, "mean_difference": 2070.0, "mean_absolute_difference_as_percent_of_the_mean_size": 21.3, "mean_absolute_difference_in_changes_between_members_as_percent_of_their_mean_size": 34.6}}}]}